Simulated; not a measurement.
{"formula": "C6H4HgN4S2", "space_group": "C2/c", "property": "effective masses", "method": {"name": "r²SCAN+rVV10 without spin–orbit coupling or phonons, as the bare bands' conductivity masses, averaged over each edge's carriers at 300 K", "program": "The DFT code and BoltzTraP2 26.3.1"}, "notes": ["The layers lie in the bc plane.", "A carrier's mass is the harmonic mean over directions.", "The distance to the next band is the least at one k-point, among the states within 0.1 eV of the edge.", "Spin–orbit coupling on its heavy atoms can change the masses markedly.", "Coordinates of k are in the reciprocal axes of the conventional cell.", "The remaining notes are on the crystal's structure and ground state.", "The gap in r²SCAN+rVV10 is typically 20 to 30% too narrow, by our tests."], "caution": "Some of these results are doubtful; see the notes after them.", "values": {"electron_mass_mₑ": 4.6, "electron_masses_by_direction_mₑ": {"at 7° from the normal to the ab plane": 3.0, "along b": 6.3, "at 7° from a": 6.5}, "electron_mass_within_layers_mₑ": 4.3, "electron_density_of_states_mass_mₑ": 5.7, "effective_density_of_conduction_states_at_300_K_per_cm3": 3.4e+20, "conduction_bottom_at": "near k = (0.47, 0, −0.23)", "distance_to_the_next_conduction_band_eV": 0.08, "hole_mass_mₑ": 2.1, "hole_masses_by_direction_mₑ": {"along b": 1.1, "at 10° from the normal to the ab plane": 3.4, "at 10° from a": 4.5}, "hole_mass_within_layers_mₑ": 1.7, "hole_density_of_states_mass_mₑ": 3.5, "effective_density_of_valence_states_at_300_K_per_cm3": 1.6e+20, "valence_top_at": "near k = (0.47, 0, −0.23)", "distance_to_the_next_valence_band_eV": 0.0}, "structure": {"cell": {"a": 11.881, "b": 7.935, "c": 10.91, "beta": 118.9}, "sites": [["Hg", "4e", 0, 0.1043, 0.25], ["C", "8f", 0.0575, 0.4922, 0.8694], ["C", "8f", 0.0588, 0.317, 0.8691], ["C", "8f", 0.1588, 0.0435, 0.6078], ["N", "4e", 0, 0.4215, 0.25], ["N", "4e", 0, 0.7701, 0.25], ["N", "8f", 0.1266, 0.1354, 0.5125], ["H", "8f", 0.1039, 0.4358, 0.4658], ["H", "8f", 0.1073, 0.2469, 0.9663], ["S", "8f", 0.2101, 0.0844, 0.2429]], "relaxed_in": "r²SCAN+rVV10", "starting_structure": "a measured one from the Crystallography Open Database"}, "ground_state": {"method": "r²SCAN+rVV10", "program": "dft", "energy_above_hull_meV_per_atom": 305, "magnetic_order": "none"}, "notes_on_the_results": {"on_the_method": {"known_error": "We have no test on bands as narrow as its electrons', whose masses depend strongly on the functional, and whose real carriers often hop as small polarons, while in our tests the holes' masses of nine semiconductors were 13% off HSE06's."}}, "run_times": {"this_property": ["r²SCAN+rVV10 single point with band energies, 6 runs (34 atoms, 30 k-points): from 8 s (bands at 2 k-points) to 54 s (bands at 320 k-points) on 16 vCPUs (AMD EPYC), summing to 2.9 min.", "BoltzTraP2, band interpolation and Boltzmann transport (34 atoms, 7 bands, 323 irreducible k-points): 5 s on 4 vCPUs (AMD EPYC).", "Together these used 47 vCPU-minutes."]}}